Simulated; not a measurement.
{"what": "The passage of one O₂ molecule from the gas through monolayer h-BN with a triangular nine-atom hole (six B and three N) whose 9 rim atoms each carry one H.", "series": ["Gases through monolayer h-BN with a triangular nine-atom hole (six B and three N) whose 9 rim atoms each carry one H (the gas changes)", "O₂ through openings in monolayer h-BN (the opening changes)"], "method": "Plane-wave PAW DFT in VASP 6.6.1, with Gaussian smearing of 0.01 eV, and a correction of the energy for the cell's dipole. Structures, and every value that names no other method, are from r²SCAN+rVV10 on Γ alone, at its own lattice constant. Structures, paths and vibrations are on quicker settings (450 eV, coarser grids and softer datasets), and the values under energies are single points at 500 eV. At each minimum and top the next lower total moment was tried too. So was the next higher, if the free guest and the empty sheet have that much, if moments were opposed, or if the gap for turning a spin was under 1.2 eV. Where a low-lying state had two or more unpaired electrons on separate atoms, one start with those opposed was tried as well. The values of HSE06+D3(BJ), rev-vdW-DF2, RPBE+D3(0) are single points at those structures, from r²SCAN+rVV10's lowest spin state and any of another total within 0.4 eV, and not their own minima or saddles. D3 is added by the library dftd3, with no three-body term. The periodic cell is neutral, with one guest, and the sheet free-standing, with no substrate or field. Spin is collinear, with no spin–orbit coupling. Energies are static, with no zero-point or thermal terms, except where they say so.", "search": "The learned potential PET-MAD-S 1.6 proposed the structures. It relaxed the gas from 36 random places and turns within the sheet, each at a fixed height and within 3.1 Å of the defect's middle, and from ten above it. From 2 of the lowest of those in which the gas and the sheet stayed whole, it pulled the gas out to both sides, which gave 2 whole ways through. r²SCAN+rVV10 followed the lowest 2 unlike ones from end to end, by our own optimiser: each image was relaxed across the path, with a spring to its proposed place, and the saddles of any highest humps were then converged with no spring. A saddle's order was tested only in the gas's own vibrations. For its well, r²SCAN+rVV10 also relaxed the gas from just over that middle, in two turns. Minima were relaxed in r²SCAN+rVV10 with every atom free and the cell fixed. No way was tried on which the gas comes out in pieces or changes atoms with the sheet, and reactions weren't searched for, so a lower route or minimum may exist.", "lab_check": "This kind missed four of its five marks against measurements, in r²SCAN+rVV10, one of them only for want of two rates. The barriers out of bilayer silica's cage for Ar, Kr and Xe are 1% under, 11% over and 22% over those that we infer from release temperatures on Ru (Zhong et al., Adv. Funct. Mater. 29, 1806583), so their rise from Ar to Xe is 57% too steep. Ten wells on graphene are 19% deeper in all than values scaled from graphite's, and neon's twice as deep. Three wells' heights are within 4%. Of twelve measured limits on rates through perfect sheets, ten are met, and for two we have no rate. We found no measured barrier for a known vacancy, boundary or hole, so those are unchecked.", "known_errors": "The search can miss a lower path or minimum. Eight random cases were searched again, harder and from another seed: seven gave the same within 2 meV, and one a top 16% higher. In cells 1.8 times as large, three cases on graphene and h-BN had tops and wells within 7%. The other functionals are at the main one's lattice constant, so part of their spread is strain. In graphene and h-BN, RPBE gains about 0.8 eV for each Å by which the sheet's bonds lengthen in all, which can be most of a low barrier, and rev-vdW-DF2 a third of that. On the chalcogenides that turns the relaxations' noise into up to 0.01 eV, or all of helium's well. ", "definitions": "Energies count from the free, relaxed gas and the empty sheet, unless they say otherwise. The path runs from above the sheet to below it. A height is that of the gas's centre of mass over the sheet's middle plane, as that lies about the opening. A well is a minimum in which the gas is whole, and none of its atoms lies within 1.2 times their covalent radii's sum of one of the sheet's. A minimum that fails that test counts as bonded, but for a noble gas's. The energy that is simply called the well's is that of the lowest before the path's first hump, or where the faces are alike, of any deeper one after its last, whose mirror image would come first. One within the opening is any between the first and last humps, and can lie outside the sheet. The contacts are the shortest, and the tightest for the atoms' covalent radii, and needn't be whole shells. An element's widening is the mean move, away from the gas and within the sheet's plane, of its atom that is nearest to the gas and any up to 0.3 Å further. A tilt is the angle of the molecule's axis from the upward normal.", "doubts": ["Some of these results are doubtful; see the notes after them."], "empty_sheet": {"cell": "B42N45H9", "lattice_constant_A": 2.498, "faces_are_alike": true, "widest_straight_channel_radius_to_the_nuclei_A": 2.01, "buckling_A": 2.07, "cell_moment_muB": 0, "gap_between_the_cells_levels_at_Γ_eV": {"r²SCAN+rVV10": 4.73, "HSE06+D3(BJ)": 5.16}, "about": "This is the lowest form that was found from starts near the plain cut. One whose atoms have hopped to other sites could be lower.", "largest_move_as_the_opening_relaxed_A": 2.0}, "free_gas": {"bonds_A": ["O–O 1.223"], "moment_muB": {"r²SCAN+rVV10": 2.0, "HSE06+D3(BJ)": 2.0, "rev-vdW-DF2": 2.0, "RPBE+D3(0)": 2.0}}, "outcome": "There is no barrier to give, as no path gave a reliable top. On the quicker settings the roughly relaxed images of one rise to about +0.03 eV from the free gas, though they may have skipped a higher point, or lie over a lower way.", "energies": {"well_over_the_free_gas_eV": {"r²SCAN+rVV10": -0.147, "HSE06+D3(BJ)": -0.11, "rev-vdW-DF2": -0.127, "RPBE+D3(0)": -0.135}}, "agreement": {"well_over_the_free_gas": "The 4 functionals span 0.037 eV (25% of r²SCAN+rVV10's value), and agree on the sign."}, "well": {"height_A": -1.64, "from_the_axis_A": 1.2, "tilt_degrees": 87, "own_bonds_A": ["O–O 1.223"], "closest_contacts_A": ["O to H 2.58", "O to H 2.59", "O to H 2.71", "O to H 2.89", "O to N 3.29", "O to N 3.38"], "bader_charge_e": -0.02, "largest_move_of_a_sheet_atom_A": 0.02, "cell_moment_muB": {"r²SCAN+rVV10": 2.0, "HSE06+D3(BJ)": 2.0, "rev-vdW-DF2": 2.0, "RPBE+D3(0)": 2.0}, "gap_between_the_cells_levels_at_Γ_eV": {"r²SCAN+rVV10": 0.95, "HSE06+D3(BJ)": 2.18}}, "structures": {"about": "Cartesian positions in Å, from r²SCAN+rVV10, of the guest and then of 30 of the sheet's atoms about its way.", "cell": [[14.99, 8.654, 0.0], [-14.99, 8.654, 0.0], [0.0, 0.0, 14.0]], "empty": ["B 3.84 -0.76 -0.88", "N 3.90 0.67 -1.01", "N -2.50 2.95 -0.01", "B -1.25 3.63 0.02", "N 0.00 2.94 0.02", "B 1.25 3.63 0.01", "N 2.50 2.95 0.03", "B -5.03 -2.90 0.36", "N -3.78 -3.62 0.42", "B -1.25 -5.03 0.27", "B -2.56 -2.91 0.72", "N -1.32 -3.64 0.64", "B 1.25 -5.03 -0.27", "N 1.32 -3.64 -0.65", "B 2.55 -2.91 -0.72", "N 2.63 -1.51 -1.04", "N -5.05 -1.46 0.51", "B -3.84 -0.76 0.88", "N -2.63 -1.51 1.04", "B -5.04 1.44 0.58", "N -3.91 0.66 1.02", "H -0.46 -3.17 0.88", "H -1.78 -1.03 1.28", "H -3.10 1.16 1.38", "H -2.51 1.96 -0.18", "H 0.00 1.93 0.02", "H 2.51 1.96 0.20", "H 3.10 1.16 -1.37", "H 1.78 -1.02 -1.28", "H 0.46 -3.17 -0.88"], "well": ["O -0.79 -0.88 -1.60", "O -1.49 0.12 -1.67", "B 3.84 -0.76 -0.87", "N 3.90 0.67 -1.01", "N -2.50 2.95 0.01", "B -1.25 3.63 0.02", "N 0.00 2.94 0.02", "B 1.25 3.63 0.01", "N 2.50 2.95 0.03", "B -5.03 -2.90 0.35", "N -3.79 -3.62 0.42", "B -1.25 -5.03 0.27", "B -2.56 -2.92 0.73", "N -1.32 -3.64 0.65", "B 1.25 -5.03 -0.27", "N 1.32 -3.64 -0.64", "B 2.55 -2.91 -0.71", "N 2.62 -1.51 -1.02", "N -5.05 -1.46 0.51", "B -3.84 -0.76 0.89", "N -2.63 -1.52 1.05", "B -5.04 1.44 0.59", "N -3.91 0.66 1.02", "H -0.46 -3.17 0.88", "H -1.78 -1.03 1.30", "H -3.11 1.16 1.39", "H -2.50 1.96 -0.16", "H 0.00 1.93 0.03", "H 2.51 1.96 0.20", "H 3.10 1.16 -1.36", "H 1.77 -1.02 -1.26", "H 0.46 -3.17 -0.87"]}, "notes_on_the_results": {"doubts": ["2 of the proposed minima didn't relax in DFT, and could be lower."]}, "run_times": ["r²SCAN+rVV10 relaxations of the perfect sheet's unit in VASP, at eight lattice constants (2 atoms): 412 s on 8 vCPUs (AMD EPYC).", "starting structures, relaxed by the learned potential PET-MAD-S 1.6, 2 runs (96 atoms): 79 to 372 s each on 4 vCPUs (AMD EPYC, Intel Xeon).", "r²SCAN+rVV10 relaxation in VASP, with any trials of other spin states, 9 runs (96 to 98 atoms): 611 to 23,953 s each on 16 vCPUs (AMD EPYC).", "r²SCAN+rVV10 relaxation in VASP, with any trials of other spin states (2 atoms): 500 s on 8 vCPUs (AMD EPYC).", "a search for resting places and paths, by the learned potential PET-MAD-S 1.6 (98 atoms): 958 s on 8 vCPUs (Intel Xeon).", "r²SCAN+rVV10 relaxation of one image across its path, in VASP, 141 runs (98 atoms): 755 to 8,043 s each on 16 vCPUs (AMD EPYC, Intel Xeon).", "r²SCAN+rVV10 search for a saddle in VASP, which didn't settle, 10 runs (98 atoms): 6,249 to 25,780 s each on 16 vCPUs (AMD EPYC).", "r²SCAN+rVV10 search for a saddle in VASP, with the guest's vibrations and any trials of other spin states there, 2 runs (98 atoms): 16,692 to 32,054 s each on 16 vCPUs (AMD EPYC).", "single points in VASP, with any trials of other spin states, by r²SCAN+rVV10, rev-vdW-DF2, RPBE+D3(0), 2 runs (96 to 98 atoms): 693 to 3,166 s each on 16 vCPUs (AMD EPYC, Intel Xeon).", "single points in VASP, with any trials of other spin states, by r²SCAN+rVV10, HSE06+D3(BJ), 2 runs (96 to 98 atoms): 663 to 2,091 s each on 32 vCPUs (AMD EPYC).", "the guest's vibrations by finite differences, in r²SCAN+rVV10, in VASP (2 atoms): 1,235 s on 8 vCPUs (AMD EPYC).", "single points in VASP, with any trials of other spin states, by r²SCAN+rVV10, rev-vdW-DF2, RPBE+D3(0) (2 atoms): 581 s on 8 vCPUs (AMD EPYC).", "single points in VASP, with any trials of other spin states, by r²SCAN+rVV10, HSE06+D3(BJ) (2 atoms): 526 s on 8 vCPUs (Intel Xeon).", "single points in VASP, with any trials of other spin states, by r²SCAN+rVV10 (2 atoms): 155 s on 8 vCPUs (AMD EPYC)."]}